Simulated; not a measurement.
{"formula": "LaRhAs", "space_group": "P-6m2", "property": "plasma frequency and Fermi velocity", "method": {"name": "r²SCAN", "program": "The DFT code and BoltzTraP2 26.3.1", "known_error": "In our tests on 28 metals, its plasma frequencies missed the measured ones by 13% in the median and were mostly too high, most of all in the magnets Fe and FeSn, at 1.7 and 2.6 times the measured."}, "notes": ["BoltzTraP2 interpolated the bands from 624 irreducible k-points. The sums over the Fermi surface are at 300 K, without spin–orbit coupling. The plasma frequency is Drude's, unscreened. All electrons are taken to have one mean free path λ, which isn't calculated. Correlations that make electrons heavier are left out."], "values": {"plasma_frequency_eV": 4.26, "rms_fermi_velocity_1e5_m_per_s": 4.86, "resistivity_times_mean_free_path_1e-16_ohm_m2": 14.0, "lowest_plasma_frequency_eV": 2.22, "highest_plasma_frequency_eV": 4.98, "resistivity_times_mean_free_path_along_best_axis_1e-16_ohm_m2": 10.8, "resistivity_times_mean_free_path_along_worst_axis_1e-16_ohm_m2": 33.9}, "structure": {"cell": {"a": 4.277, "c": 4.18}, "sites": [["La", "1a", 0, 0, 0], ["Rh", "1d", "1/3", "2/3", 0.5], ["As", "1f", "2/3", "1/3", 0.5]], "relaxed_in": "r²SCAN", "starting_structure": "a calculated one from the Alexandria database"}, "ground_state": {"method": "r²SCAN", "program": "dft", "energy_above_hull_meV_per_atom": 34, "magnetic_order": "none"}, "notes_on_the_results": {"notes": ["The plasma frequency is 4.98 eV in the ab plane and 2.22 along c, with a root mean square of 4.26. On their own k-mesh, these sums have 0.65 states per eV and atom at the Fermi level.", "The resistivity times λ is 10.8 × 10⁻¹⁶ Ω m² in the ab plane and 33.9 along c, with a harmonic mean of 14.0.", "The remaining notes are on the crystal's structure and ground state.", "The crystal lies 34 meV per atom above another structure of this formula, a measured one (COD 1532308) in space group I4_1md."]}, "run_times": {"this_property": ["r²SCAN single point with band energies, 5 runs (3 atoms, 810 k-points): from 11 s (bands at 96 k-points) to 18 s (bands at 624 k-points) on 4 vCPUs (Intel Xeon), summing to 77 s.", "BoltzTraP2, band interpolation and Boltzmann transport, 3 runs (3 atoms, 2 bands): from 4 s (96 irreducible k-points) to 7 s (624 irreducible k-points) on 4 vCPUs (AMD EPYC), summing to 17 s.", "Together these used 6.3 vCPU-minutes."]}}